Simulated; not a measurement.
{"formula": "Ba4TiSb4", "space_group": "P4_2/nmc", "property": "point defect", "of": {"defect": "Sm on Ba's site"}, "method": {"name": "HSE06 supercell at one k-point, with the atoms held where r²SCAN+rVV10 left them after a search in PBEsol, and corrected for its size, with the 4f electrons of Sm held in the core, as many as Sm³⁺ has", "program": "VASP 6.6.1, with our DFT code for the band gap and the permittivities, and pydefect 0.10.1 for the correction", "known_error": "This sort of defect wasn't checked systematically, but donors' levels deeper than 0.1 eV were 0.3 eV from measured ones on average, and anion vacancies' 0.5 eV; any level at which the 4f shell of Sm gains or loses an electron is missing, and so is any charge that needs one."}, "notes": ["Charges from +1 to −1 were calculated, in a supercell of 54 atoms whose images lie 10.0 Å apart. There, at one mean-value k-point, away from Γ, VASP relaxed ten defect structures with PBEsol, and then, with r²SCAN+rVV10, the best at each charge that the defect held. A relaxation stops, often at its first step in the second functional, once it is predicted to gain under 4 meV more in the first or 8 meV in the second, and that gain is counted. One that runs out of steps may have up to 50 meV left. The size correction (after Kumagai and Oba) uses a static permittivity of 16.5 to 17.0 by axis.", "The 4f electrons of Sm are held in the core, so any band edge, level or trapping that they would bring is left out.", "Only the nearest neighbours are listed, so longer bonds may be left out.", "The remaining notes are on the crystal's structure and ground state.", "Without spin–orbit coupling, a narrow gap in r²SCAN+rVV10 of a compound of Sb, Te, Hg or Tl can be too wide as well as too narrow.", "With spin–orbit coupling a gap in r²SCAN+rVV10 is usually too narrow, so it needn't be nearer the real one than the gap without."], "values": {"host_band_gap_eV": 1.09, "stable_charges": [1, 0], "transition_levels": [{"charges": "+1/0", "above_valence_band_eV": 0.82, "below_conduction_band_eV": 0.27}]}, "structure": {"origin_choice": 2, "cell": {"a": 9.975, "c": 7.267}, "sites": [["Ba", "8g", 0.25, 0.0228, 0.5653], ["Ti", "2a", 0.75, 0.25, 0.75], ["Sb", "8g", 0.25, 0.5249, 0.0484]], "relaxed_in": "r²SCAN+rVV10", "starting_structure": "a calculated one from the Alexandria database"}, "ground_state": {"method": "r²SCAN+rVV10", "program": "our DFT code", "energy_above_hull_meV_per_atom": 17, "magnetic_order": "none"}, "notes_on_the_results": {"notes": ["VASP then ran HSE06 on four of the defect's structures and on the perfect cell, with the atoms held. Those are the states that were stable in r²SCAN or might become so, and the hybrid hasn't tested any other charge. The valence-band top is the perfect cell's highest level, moved by r²SCAN's step from its k-point to the true top, and the gap of 1.1 eV is HSE06's by our DFT code. These values leave out spin–orbit coupling, which narrows the ground state's gap by 0.15 eV.", "As the Fermi level rises through the gap, the defect's charge goes from +1 to 0. (+1/0) lies 0.82 eV above the valence-band top and 0.27 eV below the conduction-band bottom. No negative state was found to be stable in the gap (though the crossing (0/−1) lies only 0.30 eV inside the conduction band).", "Counting from the valence-band top, the study from r²SCAN+rVV10's energies, in the same gap, has (+1/0) at 0.80 eV.", "At a charge of +1, it has 6 Sb at 3.21 to 3.51 Å and 1 Ti at 3.40 Å, where Ba had 6 Sb at 3.54 to 3.79 Å and 1 Ti at 3.56 Å. At a charge of 0, with one unpaired electron and 46% of the atoms' spin on one Ti, it has 1 Ti at 3.29 Å and 6 Sb at 3.34 to 3.42 Å, where Ba had 6 Sb at 3.54 to 3.79 Å and 1 Ti at 3.56 Å, and lies 0.3 Å off the site.", "The remaining notes are on the crystal's structure and ground state.", "Another structure of this formula, one built by analogy with a form of Ba₄TiAs₄, in space group P-43n, lies 17 meV per atom below the crystal."]}, "run_times": {"this_property": ["Our DFT code, r²SCAN single point, 2 runs (18 atoms): 16 s (16 k-points) and 27 s (54 k-points) on 4 vCPUs (AMD EPYC).", "Our DFT code, r²SCAN single point with band energies, 3 runs (18 atoms, 54 k-points): from 12 s (bands at 9 k-points) to 19 s (bands at 38 k-points) on 16 vCPUs (AMD EPYC), summing to 43 s.", "Our DFT code, HSE06 single point with band energies (18 atoms, 36 k-points, bands at 5 k-points): 5.9 min on 32 vCPUs (Intel Xeon).", "Our DFT code, r²SCAN single point with band energies (18 atoms, 36 k-points, bands at 4 k-points): 32 s on 4 vCPUs (Intel Xeon).", "Our DFT code, r²SCAN DFPT Γ-point phonons, permittivity and Born charges with their ground state (18 atoms, 54 k-points, further k-points of its own for the field's response): 1.8 min on 16 vCPUs (AMD EPYC).", "pydefect, finite-size charge corrections, 17 runs: 2 to 4 s each on 4 vCPUs, summing to 42 s.", "Its runs, timed or not, include those on the perfect crystal, and the semilocal search for the defect's structures."]}}